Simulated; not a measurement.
{"formula": "CaIn2S4", "space_group": "P4_122", "property": "electric field gradients and quadrupole couplings", "method": {"name": "r²SCAN", "program": "dft", "known_error": "In our tests on 74 crystals, 83 quadrupole couplings of various elements lay typically 10% from the measured ones, and within 25% four times in five, though small ones can be far off."}, "notes": ["The gradients are for atoms at rest. Vzz is the tensor's principal value of largest size. A coupling is the size of eQVzz/h, for the isotope's tabulated quadrupole moment Q (Stone, IAEA, INDC(NDS)-0833, 2021). A site's number counts its element's sites in the structure's order.", "Spin–orbit coupling is left out, which can move the gradients at and beside In. In our tests it moved some heavy elements' by next to nothing, and Bi's in Bi₂Se₃ by over half.", "The remaining notes are on the crystal's structure and ground state.", "The gap in r²SCAN is typically 20 to 30% too narrow, by our tests."], "caution": "Some of these results are doubtful; see the notes after them.", "structure": {"cell": {"a": 7.856, "c": 10.975}, "sites": [["Ca", "4a", 0, 0.2463, 0], ["In", "4b", 0.5, 0.2418, 0], ["In", "4c", 0.2587, 0.2587, 0.375], ["S", "8d", 0.0086, 0.2611, 0.7459], ["S", "8d", 0.2629, 0.4845, 0.9886]], "relaxed_in": "r²SCAN", "starting_structure": "a calculated one from the Alexandria database"}, "values": {"sites": {"Ca": {"Vzz_1e21_V_per_m2": -0.54, "asymmetry": 0.91, "isotope": "43Ca", "quadrupole_coupling_size_MHz": 0.534, "highest_NQR_line_MHz": 0.104}, "In1": {"Vzz_1e21_V_per_m2": 1.54, "asymmetry": 0.05, "Vzz_axis": "at 45° to its shortest bond (to S)", "isotope": "115In", "quadrupole_coupling_size_MHz": 28.8, "highest_NQR_line_MHz": 4.8}, "In2": {"Vzz_1e21_V_per_m2": 2.15, "asymmetry": 0.82, "Vzz_axis": "at 80° to its shortest bond (to S)", "isotope": "115In", "quadrupole_coupling_size_MHz": 40.1, "highest_NQR_line_MHz": 6.31}, "S1": {"Vzz_1e21_V_per_m2": 12.0, "asymmetry": 0.56, "isotope": "33S", "quadrupole_coupling_size_MHz": 20.1, "highest_NQR_line_MHz": 10.6}, "S2": {"Vzz_1e21_V_per_m2": -10.3, "asymmetry": 0.89, "isotope": "33S", "quadrupole_coupling_size_MHz": 17.2, "highest_NQR_line_MHz": 9.68}}}, "ground_state": {"method": "r²SCAN", "program": "dft", "energy_above_hull_meV_per_atom": 33, "magnetic_order": "none"}, "notes_on_the_results": {"notes": ["By Löwdin's projections, In1's p orbital along the axis of Vzz holds 0.52 electrons, and the two across it 0.52 each on average; In2's p orbital along the axis of Vzz holds 0.48 electrons, and the two across it 0.49 each on average. These counts move charge from anions to cations, so they compare only between sites with like neighbours, and to about 0.03 electron. In our tests an imbalance of under 0.2 electron followed the gradient poorly.", "Where the asymmetry is near 1, Vzz's sign and axis say little."]}, "run_times": {"this_property": ["r²SCAN single point with electric field gradients (28 atoms, 64 k-points): 34 s on 4 vCPUs (AMD EPYC).", "r²SCAN single point (28 atoms, 64 k-points): 55 s on 4 vCPUs (AMD EPYC).", "Together these used 5.9 vCPU-minutes."]}}